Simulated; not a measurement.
{"material": "amorphous SiO₂/largely crystalline HfO₂ with an oxide layer of 75% Sn and 25% Na", "family": "dipole layers between amorphous silica and largely crystalline hafnia", "design": {"dopant": "Na", "codopant": "Sn", "share": 75}, "added_cations_1e14_per_cm2": {"Na": 1.81, "Sn": 5.44}, "method": "Learned potentials made this structure. NEP89 quenched the two films, and PET-MAD relaxed them, and then, with every mass set to 25 u, melted the middle of the stack at 5000 K, held it at 3200 K for 4.5 ps, cooled it to 1400 K in 9 ps and then to 100 K, and relaxed it. r²SCAN at 500 eV (PAW, Γ point, dipole correction) then relaxed it for up to 12 steps, towards 0.12 eV/Å. Atoms tagged 0 stayed where the potentials put them, and those tagged 2 moved as one body. The undoped stacks' and crystalline oxides' values were calculated beforehand in the DFT code, with the same PAW files. A threshold shift is the vacuum step of a blank, which is the same stack with a layer of HfO₂, less this stack's.", "check_against_measurements": "This method missed its check: for six elements, differences between mean shifts were 0.32 V off, where 0.25 was allowed and predicting no change gives 0.44. That supports a large change's direction, and not its size. The other quantities are unchecked. No measured shift was compared for Na. No measured shift was compared for Sn.", "limits": "There is no silicon channel, gate metal or fixed charge, and the layer was put at the interface by hand. The potentials have no explicit long-range electrostatics. PET-MAD's energies favour large dipoles more than r²SCAN's do, so it probably exaggerates differences between layers. The slab's free faces can set its gap. The melt's height is fixed by an assumed volume for each oxide, which the added thickness mostly repeats.", "note": "This is one small glass. Its step scatters from glass to glass by 0.6 to 1.2 V, depending on the layer, so only the mean of many is a prediction. A state's shares are as the DFT code divides it among the atoms, and another division would give other shares.", "zero_of_the_shifts": "The blank only adds HfO₂ to HfO₂, which should shift nothing, yet its vacuum step lies 0.26 ± 0.05 V from that of the stack with no layer, for an unknown cause. So the zero of these shifts is unsure by about that much, and those from the blank were mostly more negative than the measured ones.", "threshold_shift_of_all_cells_V": {"mean": -0.454, "standard_error": 0.077, "cells": 123, "mean_from_the_stack_with_no_layer": -0.196}, "r2SCAN": {"vacuum_step_hafnia_less_silica_eV": -0.149, "slab_gap_eV": 1.217, "highest_filled_state_shares": {"Si": 0.0, "O": 0.95, "Hf": 0.05, "Sn": 0.0, "Na": 0.0}, "lowest_empty_state_shares": {"Si": 0.03, "O": 0.55, "Hf": 0.02, "Sn": 0.39, "Na": 0.0}, "threshold_shift_V": -1.243, "largest_force_left_eV_per_angstrom": 0.042, "dopants": {"Na": {"effective_coordination_number": 4.04, "oxygen_bond_angstrom": 2.337, "share_of_its_oxygens_on_Si": 0.75, "share_of_its_oxygens_on_Hf": 0.38}, "Sn": {"effective_coordination_number": 4.71, "oxygen_bond_angstrom": 2.02, "share_of_its_oxygens_on_Si": 0.29, "share_of_its_oxygens_on_Hf": 0.62}}, "Si_O_Si_bridges": 43, "oxygens_on_one_Si": 10, "O_O_bonds": 0}, "structure_from_the_learned_potentials": {"cell_angstrom": [10.5, 10.5, 29.0], "elements": "Si O O O O O O O O O Si Si O Si O O O O O Si O O Si Si Si O O Si O O O O O Si Si Si Si O O O Si O Si O O Si O Si O O O O O O O Si Si O O Si O Si Si O O Si O O O O O Si Hf Hf O Hf Hf O O O Hf O Hf O O O O O O O O O O O Hf Hf O O O O O O O O O O O Hf O O O Hf O Hf Hf O Hf O O Hf O Hf Hf O O Hf O O Hf O O Hf Hf O Hf O O O Hf O Hf O O Hf O O O O O O O Sn Sn O Sn Sn O Na O O O Sn Na O Sn", "tags": "010010000000111110100001100110100011110101010110101010110010011000011110111212122212222222211122112221121221121212111212122211122111212111121221111111111111111111111", "positions_angstrom": [[1.001, 0.464, 6.319], [0.443, 9.099, 10.187], [0.733, 9.462, 5.693], [10.414, 1.648, 5.978], [2.793, 9.955, 12.531], [9.079, 9.995, 8.657], [3.467, 5.588, 7.532], [7.79, 6.24, 5.331], [2.524, 7.428, 5.706], [0.857, 7.606, 7.644], [3.625, 1.691, 6.783], [9.263, 5.832, 5.914], [0.065, 1.11, 10.227], [3.546, 9.115, 11.453], [7.316, 1.634, 14.122], [9.76, 1.272, 15.003], [6.735, 6.384, 11.768], [1.061, 4.887, 7.881], [2.035, 1.989, 15.58], [0.24, 6.236, 8.274], [2.949, 3.075, 7.27], [9.174, 3.035, 8.011], [0.988, 7.881, 6.042], [7.418, 4.897, 11.521], [3.129, 4.55, 11.21], [4.939, 6.402, 5.383], [7.831, 2.153, 5.953], [9.656, 2.252, 10.915], [0.376, 6.457, 9.858], [4.55, 7.909, 7.463], [5.114, 1.971, 10.137], [6.599, 3.22, 8.011], [0.977, 0.293, 7.925], [2.572, 4.368, 8.144], [8.776, 1.074, 13.7], [0.061, 10.351, 9.216], [5.844, 0.941, 14.115], [7.513, 9.159, 10.617], [10.41, 6.859, 5.322], [4.883, 8.169, 12.022], [3.802, 6.824, 6.498], [8.189, 2.281, 10.176], [9.294, 2.764, 6.387], [7.784, 4.753, 9.918], [5.089, 1.95, 6.115], [5.284, 6.827, 11.194], [2.83, 4.118, 9.693], [7.906, 3.385, 8.988], [2.002, 5.28, 12.01], [3.947, 0.714, 8.016], [4.349, 8.296, 15.457], [9.305, 6.053, 7.538], [10.415, 3.664, 10.872], [6.349, 5.993, 7.493], [2.564, 7.903, 10.861], [5.174, 2.602, 11.618], [7.565, 9.588, 8.987], [6.233, 4.165, 5.556], [0.203, 7.209, 12.214], [6.339, 5.727, 5.886], [6.504, 0.295, 8.761], [4.958, 0.581, 9.285], [0.935, 7.673, 10.814], [2.498, 0.951, 5.871], [7.126, 8.416, 7.968], [6.422, 2.822, 6.424], [9.533, 4.225, 5.662], [8.61, 5.011, 12.622], [5.521, 7.255, 9.704], [4.373, 5.556, 11.236], [4.305, 9.95, 10.25], [5.906, 7.376, 8.198], [1.777, 3.358, 19.316], [9.044, 2.931, 18.905], [0.333, 3.186, 17.663], [8.869, 6.995, 23.25], [5.323, 8.402, 19.472], [1.866, 8.25, 21.665], [3.69, 3.994, 19.992], [1.869, 0.275, 21.86], [3.618, 9.662, 22.149], [5.368, 8.25, 21.667], [7.229, 0.325, 18.232], [0.121, 5.846, 23.673], [3.618, 3.039, 23.62], [8.868, 5.523, 21.864], [0.118, 8.285, 23.622], [5.367, 2.999, 21.664], [7.114, 3.038, 23.62], [7.118, 8.288, 23.625], [3.62, 0.599, 23.674], [9.367, 6.534, 18.681], [2.022, 1.371, 18.942], [3.038, 10.143, 17.402], [3.618, 4.41, 22.149], [0.118, 9.66, 22.152], [0.458, 3.89, 13.934], [8.812, 9.992, 13.262], [0.119, 3.037, 23.618], [7.117, 0.598, 23.678], [1.869, 3.0, 21.664], [6.985, 7.172, 19.509], [10.489, 3.873, 20.051], [3.619, 5.848, 23.676], [5.222, 1.413, 12.694], [8.867, 8.25, 21.667], [5.37, 0.274, 21.86], [2.55, 8.576, 16.248], [5.252, 1.595, 18.141], [5.367, 5.524, 21.861], [9.782, 7.878, 16.022], [7.118, 9.66, 22.154], [10.025, 5.269, 15.972], [1.87, 6.995, 23.247], [5.558, 3.123, 19.481], [8.783, 9.315, 18.026], [9.654, 9.957, 16.325], [8.867, 0.274, 21.865], [7.387, 7.614, 14.123], [5.369, 1.745, 23.248], [7.163, 4.347, 19.99], [8.868, 1.746, 23.249], [5.368, 6.995, 23.25], [7.117, 5.849, 23.674], [3.681, 9.538, 20.037], [1.904, 9.896, 19.234], [4.837, 1.248, 15.323], [0.119, 0.598, 23.674], [1.869, 1.747, 23.247], [1.243, 8.354, 17.938], [0.062, 9.494, 20.045], [0.495, 6.448, 17.454], [7.117, 4.411, 22.149], [1.718, 5.415, 18.678], [0.119, 4.411, 22.148], [7.136, 9.634, 19.977], [3.128, 3.471, 17.519], [7.644, 10.047, 15.959], [8.858, 8.245, 19.625], [1.871, 5.525, 21.857], [0.36, 2.956, 15.652], [3.614, 8.289, 23.619], [8.867, 3.0, 21.665], [3.549, 1.557, 16.919], [6.345, 3.706, 11.849], [1.048, 9.594, 15.449], [8.203, 4.069, 17.57], [7.079, 6.731, 16.537], [9.384, 1.888, 12.468], [6.021, 9.82, 13.874], [9.055, 1.198, 17.679], [0.11, 5.006, 12.346], [8.632, 6.481, 15.263], [2.359, 6.486, 16.405], [3.566, 5.439, 17.822], [7.284, 5.617, 18.339], [3.7, 3.223, 11.958], [0.712, 9.336, 13.234], [7.333, 1.879, 19.496], [5.862, 9.3, 17.721], [4.206, 7.159, 18.504], [6.225, 8.603, 15.811], [2.784, 1.515, 13.425], [5.468, 4.697, 18.043], [7.254, 8.895, 12.549]]}, "structure_after_r2SCAN": {"cell_angstrom": [10.5, 10.5, 29.0], "elements": "Si O O O O O O O O O Si Si O Si O O O O O Si O O Si Si Si O O Si O O O O O Si Si Si Si O O O Si O Si O O Si O Si O O O O O O O Si Si O O Si O Si Si O O Si O O O O O Si Hf Hf O Hf Hf O O O Hf O Hf O O O O O O O O O O O Hf Hf O O O O O O O O O O O Hf O O O Hf O Hf Hf O Hf O O Hf O Hf Hf O O Hf O O Hf O O Hf Hf O Hf O O O Hf O Hf O O Hf O O O O O O O Sn Sn O Sn Sn O Na O O O Sn Na O Sn", "tags": "010010000000111110100001100110100011110101010110101010110010011000011110111212122212222222211122112221121221121212111212122211122111212111121221111111111111111111111", "positions_angstrom": [[1.001, 0.464, 6.319], [0.445, 9.094, 10.192], [0.733, 9.462, 5.693], [10.414, 1.648, 5.978], [2.807, 9.936, 12.465], [9.079, 9.995, 8.657], [3.467, 5.588, 7.532], [7.79, 6.24, 5.331], [2.524, 7.428, 5.706], [0.857, 7.606, 7.644], [3.625, 1.691, 6.783], [9.263, 5.832, 5.914], [0.064, 1.106, 10.224], [3.564, 9.08, 11.404], [7.332, 1.553, 14.104], [9.816, 1.143, 14.881], [6.76, 6.377, 11.738], [1.061, 4.887, 7.881], [2.05, 1.829, 15.492], [0.24, 6.236, 8.274], [2.949, 3.075, 7.27], [9.174, 3.035, 8.011], [0.988, 7.881, 6.042], [7.442, 4.888, 11.539], [3.163, 4.52, 11.199], [4.939, 6.402, 5.383], [7.831, 2.153, 5.953], [9.635, 2.245, 10.886], [0.352, 6.456, 9.851], [4.55, 7.909, 7.463], [5.114, 1.99, 10.098], [6.599, 3.22, 8.011], [0.977, 0.293, 7.925], [2.572, 4.368, 8.144], [8.78, 1.008, 13.63], [0.061, 10.344, 9.218], [5.87, 0.847, 14.024], [7.503, 9.11, 10.574], [10.41, 6.859, 5.322], [4.866, 8.127, 11.989], [3.802, 6.824, 6.498], [8.17, 2.25, 10.142], [9.294, 2.764, 6.387], [7.81, 4.739, 9.936], [5.089, 1.95, 6.115], [5.292, 6.795, 11.182], [2.845, 4.092, 9.685], [7.906, 3.385, 8.988], [2.03, 5.291, 11.954], [3.947, 0.714, 8.016], [4.479, 8.114, 15.281], [9.305, 6.053, 7.538], [10.362, 3.675, 10.824], [6.349, 5.993, 7.493], [2.57, 7.88, 10.797], [5.206, 2.589, 11.592], [7.565, 9.588, 8.987], [6.233, 4.165, 5.556], [0.226, 7.183, 12.205], [6.339, 5.727, 5.886], [6.504, 0.295, 8.761], [4.963, 0.581, 9.278], [0.942, 7.656, 10.803], [2.498, 0.951, 5.871], [7.126, 8.416, 7.968], [6.422, 2.822, 6.424], [9.533, 4.225, 5.662], [8.64, 5.035, 12.661], [5.51, 7.219, 9.692], [4.419, 5.503, 11.224], [4.34, 9.923, 10.22], [5.906, 7.376, 8.198], [1.905, 3.225, 19.129], [9.137, 2.801, 18.78], [0.449, 3.095, 17.515], [9.023, 6.833, 23.028], [5.462, 8.228, 19.282], [2.019, 8.087, 21.444], [3.835, 3.866, 19.769], [2.022, 0.112, 21.639], [3.772, 9.499, 21.928], [5.521, 8.087, 21.446], [7.379, 0.169, 18.054], [0.275, 5.683, 23.452], [3.772, 2.876, 23.399], [9.022, 5.36, 21.642], [0.272, 8.123, 23.401], [5.52, 2.836, 21.442], [7.268, 2.875, 23.398], [7.271, 8.125, 23.403], [3.773, 0.436, 23.452], [9.497, 6.367, 18.444], [2.198, 1.217, 18.697], [3.163, 9.924, 17.204], [3.772, 4.248, 21.928], [0.272, 9.498, 21.93], [0.589, 3.708, 13.772], [8.855, 9.96, 13.096], [0.272, 2.875, 23.397], [7.271, 0.436, 23.457], [2.022, 2.838, 21.443], [7.121, 6.998, 19.262], [10.628, 3.75, 19.857], [3.772, 5.685, 23.455], [5.288, 1.355, 12.601], [9.021, 8.087, 21.446], [5.524, 0.112, 21.638], [2.65, 8.4, 16.027], [5.336, 1.45, 17.968], [5.521, 5.362, 21.639], [9.91, 7.728, 15.761], [7.271, 9.498, 21.932], [10.116, 5.12, 15.734], [2.023, 6.832, 23.026], [5.692, 2.962, 19.278], [8.909, 9.139, 17.82], [9.786, 9.8, 16.154], [9.021, 0.111, 21.643], [7.481, 7.547, 13.991], [5.522, 1.583, 23.026], [7.347, 4.167, 19.75], [9.022, 1.583, 23.028], [5.521, 6.833, 23.028], [7.27, 5.686, 23.452], [3.829, 9.382, 19.816], [2.052, 9.713, 19.018], [4.834, 1.114, 15.197], [0.272, 0.436, 23.453], [2.023, 1.585, 23.026], [1.36, 8.155, 17.711], [0.212, 9.317, 19.814], [0.63, 6.254, 17.247], [7.27, 4.249, 21.927], [1.853, 5.286, 18.509], [0.273, 4.248, 21.927], [7.291, 9.454, 19.77], [3.224, 3.346, 17.315], [7.769, 9.889, 15.774], [9.001, 8.071, 19.417], [2.025, 5.363, 21.636], [0.406, 2.824, 15.535], [3.768, 8.126, 23.398], [9.021, 2.837, 21.444], [3.581, 1.397, 16.83], [6.383, 3.688, 11.865], [1.162, 9.482, 15.269], [8.333, 3.875, 17.349], [7.199, 6.552, 16.311], [9.325, 1.909, 12.429], [6.067, 9.741, 13.752], [9.201, 1.054, 17.537], [0.159, 4.956, 12.326], [8.741, 6.35, 15.03], [2.489, 6.295, 16.185], [3.695, 5.28, 17.641], [7.422, 5.443, 18.1], [3.732, 3.199, 11.956], [0.711, 9.404, 13.09], [7.434, 1.711, 19.315], [5.986, 9.167, 17.542], [4.344, 6.998, 18.3], [6.336, 8.452, 15.674], [2.85, 1.462, 13.394], [5.6, 4.537, 17.825], [7.313, 8.83, 12.483]]}, "run_times": ["melt and quench of 2 cells with the learned potential PET-MAD, 64 runs (165 atoms): 2,116 to 9,102 s each on 4 vCPUs (AMD EPYC, Intel Xeon).", "r²SCAN relaxation, 128 runs (165 atoms): 138 to 1,027 s each on 16 vCPUs (AMD EPYC, Intel Xeon).", "HSE06 single point, 4 runs (165 atoms): 750 to 912 s each on 16 vCPUs (Intel Xeon)."]}